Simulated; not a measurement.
{"formula": "SrSiO3", "space_group": "Pm-3m", "property": "point defect", "of": {"defect": "interstitial O"}, "method": {"name": "r²SCAN supercell at one k-point, searched from several starting structures in PBEsol, corrected for its size, and set against HSE06's band edges", "program": "VASP 6.6.1, with our DFT code for the band edges and the permittivity, and pydefect 0.10.1 for the correction"}, "notes": ["The remaining notes are on the crystal's structure and ground state.", "The gap in r²SCAN is typically 20 to 30% too narrow, by our tests."], "caution": "Some of these results are doubtful; see the notes after them.", "structure": {"cell": {"a": 3.658}, "sites": [["Sr", "1a", 0, 0, 0], ["Si", "1b", 0.5, 0.5, 0.5], ["O", "3c", 0, 0.5, 0.5]], "relaxed_in": "r²SCAN", "starting_structure": "a calculated one from the Materials Project"}, "values": {"host_band_gap_eV": 4.71, "stable_charges": [0, -2], "transition_levels": [{"charges": "0/-2", "above_valence_band_eV": 4.42, "below_conduction_band_eV": 0.29}], "formation_energy_with_fermi_level_at_valence_band_top_eV": {"+2": 4.77, "0": 4.2, "-1": 9.12, "-2": 13.04}, "formation_energy_with_fermi_level_in_mid_gap_eV": 4.2, "growth_for_these_energies": {"favours_the_defect": "most", "chemical_potentials_from_elements_at_0_K_eV": {"O": -1.1}, "in_equilibrium_with": ["the phases into which the crystal would decompose, in its place", "O₂ gas at 1000 K and 1 bar"]}, "opposite_growth": {"chemical_potentials_from_elements_at_0_K_eV": {"O": -4.53}, "in_equilibrium_with": ["the phases into which the crystal would decompose, in its place", "elemental Si", "solid SiO₂ from the Materials Project"], "adds_to_formation_energy_eV": 3.43}, "capture_of_a_carrier": {"charge_before": -2, "captures": "hole", "zero_phonon_line_eV": 3.93, "relaxation_energy_eV": 2.66, "mean_phonon_energy_meV": 29, "huang_rhys_factor": 92.7, "classical_barrier_to_nonradiative_capture_eV": 0.15, "emission_peak_if_radiative_eV": 1.26, "emission_width_at_300_K_eV": 0.92}}, "ground_state": {"method": "r²SCAN", "program": "our DFT code", "energy_above_hull_meV_per_atom": 278, "magnetic_order": "none"}, "notes_on_the_results": {"notes": ["Charges from +2 to −2 were calculated, in a supercell of 80 atoms whose images lie 10.3 Å apart. There, at one mean-value k-point, away from Γ, VASP relaxed 16 defect structures with PBEsol, and then, with r²SCAN, the best at each charge that the defect held. A relaxation stops, often at its first step in the second functional, once it is predicted to gain under 4 meV more in the first or 8 meV in the second, and that gain is counted. One that runs out of steps may have up to 50 meV left. The size correction (after Kumagai and Oba) uses a static permittivity of 21.", "Aligned by the mean electrostatic potential, HSE06's valence-band top lies 0.89 eV below r²SCAN's, and its conduction-band bottom 0.08 eV above r²SCAN's, whose gap is 3.74 eV with the supercell's settings. Unless it is said below, a deep level stays put while those edges move, so its depth changes by that edge's shift.", "The level (0/−2) takes more than one electron at once (negative U), and there the charge −1 lies 0.50 eV higher. No positive state was found to be stable in the gap (though the crossing (+2/0) lies only 0.28 eV inside the valence band).", "At a charge of −2, it has 2 Si at 1.69 Å, 1 O at 2.04 Å and 2 Sr at 2.20 Å, and one O atom has moved 0.9 Å away from it. At a charge of 0, it has 1 O at 1.43 Å and 1 Si at 1.69 Å, and one O atom has moved 0.7 Å away from it.", "At a charge of +2 it or the atoms near it can rearrange, but the best such structure that was found misses being stable by 0.57 eV where it comes nearest: it has 4 O at 1.77 to 1.83 Å.", "These energies put the crystal 222 meV per atom above its competing phases of other formulas, so it is taken as level with them, which narrows the chemical potentials' range or fixes them. From its element at 0 K, whatever else that would form, it costs 1.10 eV less.", "At a charge of −2 the defect can capture a hole from the valence-band top, which frees 3.93 eV. The atoms then move, by 8.1 amu^½ Å in mass-weighted distance, and give 2.66 eV to phonons, so the emission peaks at 1.26 eV. Of that relaxation, 0.41 eV is the correction for the cell's size, mostly for the ions' polarisation beyond it. The motion and its forces are only those within the cell. By the forces that set off that motion, the phonons' mean energy is 29 meV, and so the Huang–Rhys factor is 93. That makes the band 0.65 eV wide at half its height in the cold, and 0.92 eV at 300 K. The two states' parabolas cross 0.15 eV up, which is the classical barrier to capture without light. Any error in HSE06's gap passes into these energies. This capture is at the level (−1/−2), 3.93 eV above the valence-band top and 0.79 eV below the conduction-band bottom. That isn't among the levels above, since the state at a charge of −1 misses being stable by 0.50 eV where it comes nearest. In that state, with one unpaired electron and 79% of the atoms' spin on two O, it has 1 Si at 1.60 Å, 1 O at 1.79 Å and 2 Sr at 2.26 Å, and one O atom has moved 0.9 Å away from it. Stiff modes rule the phonons' mean energy, so the Huang–Rhys factor is a lower bound. The hole is taken from its band's edge, though by this method it first traps itself in this crystal, by 0.32 eV, which would lower the zero-phonon line by as much. In our tests in GaN, this method's emission peaks were 0.15 to 0.9 eV too low.", "That near the conduction-band bottom, and at so high a charge, (0/−2) may not lie in the gap at all, given the error of the correction for the cell's size.", "With the Fermi level at the valence-band top, the formation energy is 5.99 eV at a charge of +1. By these runs that charge is never stable, and in a larger cell the defect may not keep it.", "O₂ is taken as no richer than at 1000 K and 1 bar, and all else is at 0 K. No growth is in equilibrium with so unstable a crystal. Its own atoms' chemical potentials are on average 0.22 eV higher than those that are used, and one element's may be many times that, which would shift the formation energies, but not the levels.", "Each charge's spin was chosen at a k-point that splits degenerate levels, and in PBEsol unless another came close there, so a higher one may be the true one. Only its likeliest places were calculated, so a lower one may have been missed. Only the nearest neighbours are listed, so longer bonds may be left out. HSE06 often makes so wide a gap too narrow, by a few tenths of an eV or, in the widest, by over 2 eV, so levels may lie further from one edge or both than is given, and one just inside the true gap may be missed. The edges' error also passes into the formation energies of charged states, and of those with a shallow or localised carrier.", "The remaining notes are on the crystal's structure and ground state.", "The crystal lies 278 meV per atom above another structure of this formula, a measured one (COD 2006166) in space group C2/c."], "on_the_method": {"known_error": "This sort of defect wasn't checked systematically, but donors' levels deeper than 0.1 eV were 0.4 eV from measured ones on average, and anion vacancies' 0.6 eV; formation energies were 0.5 eV off for Schottky and Frenkel pairs, nearly all in halides, and a like calculation of neutral oxygen vacancies was 0.8 eV off."}}, "run_times": {"this_property": ["Our DFT code, r²SCAN single point (5 atoms, 256 k-points): 5 s on 4 vCPUs (Intel Xeon Platinum 8259CL).", "Our DFT code, HSE06 single point with band energies (5 atoms, 5×5×5 k-mesh, bands at 1 k-point): 6 s on 16 vCPUs (AMD EPYC).", "Our DFT code, r²SCAN single point with band energies (5 atoms, 500 k-points, bands at 4 k-points): 5 s on 4 vCPUs (AMD EPYC).", "Our DFT code, r²SCAN DFPT Γ-point phonons, permittivity and Born charges with their ground state (5 atoms, 256 k-points, further k-points of its own for the field's response): 11 s on 4 vCPUs (AMD EPYC).", "pydefect, finite-size charge corrections, 23 runs: 2 s each on 4 vCPUs (Intel Xeon), summing to 46 s.", "Its runs, timed or not, include those on the perfect crystal, and any on an element, but not those behind its hull of competing phases."]}}